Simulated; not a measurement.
{"formula": "NiInHfS3", "space_group": "P-1", "property": "orbital make-up of the electronic states", "method": {"name": "r²SCAN, with Löwdin's projections of the states", "program": "our DFT code", "known_error": "In our tests on 61 crystals, our DFT code and VASP agreed within 0.05 eV on a centre and 1 point on a share nine times in ten, but another choice of orbitals often changes a share by 10 to 60% of itself, and typically moves a centre by 0.1 eV, or by 0.3 for an early metal's d and 0.7 for a metal's p."}, "notes": ["Our DFT code projects the states on free atoms' orbitals, made orthogonal by Löwdin's method, and our own script averages over energy, so counts and shares are approximate.", "A shell's centre is the mean energy of the middle 80% of its filled states, over all its element's atoms, and its marks are the means around their 10% and 90% points. Its count includes its share of the bonds, so a formally empty shell has one too.", "Energies are from the Fermi level, and states are counted down to −12 eV, or −17 for In 5s, In 5p, Hf 5d and S 3p. A shell may have gaps between its marks, so its centre is a mean and needn't be a level. Weight in a distant band can pull a mark far out, and the centre too.", "Densities of states are of both spins, and are converged to about 5%, except beside narrow peaks and in dips. Those at the Fermi level are averaged over about 0.1 eV, so beside a steep edge they take in its tail.", "The rest of the states lies in shells that aren't named, such as most elements' outer s, or in no orbital, as between the atoms. Most metals' empty p shells aren't projected on, so their neighbours' counts and shares take in part of that weight.", "These states are calculated without spin–orbit coupling, which would split Hf 5d and In 5p.", "The remaining notes are on the crystal's structure and ground state.", "r²SCAN can give a metal moments that are too large, or that the real one lacks, and can choose the wrong order."], "caution": "The crystal's structure or ground state is in some doubt; see the notes after the results.", "values": {"filled_shells": {"Ni 3d": {"electrons_per_atom": 8.7, "centre_eV": -1.98, "lower_mark_eV": -4.3, "upper_mark_eV": -0.5}, "In 5s": {"electrons_per_atom": 1.8, "centre_eV": -3.38, "lower_mark_eV": -6.5, "upper_mark_eV": -1.2}, "In 5p": {"electrons_per_atom": 1.0, "centre_eV": null, "lower_mark_eV": null, "upper_mark_eV": -1.3}, "Hf 5d": {"electrons_per_atom": 2.8, "centre_eV": null, "lower_mark_eV": null, "upper_mark_eV": -1.1}, "S 3p": {"electrons_per_atom": 4.6, "centre_eV": -3.92, "lower_mark_eV": -5.9, "upper_mark_eV": -1.3}}, "states_at_the_fermi_level_per_eV_per_atom": 0.18, "mean_states_per_eV_per_atom_in_ranges_from_the_fermi_level": {"−1.5 to 0 eV": 0.69, "−0.3 to 0 eV": 0.44, "0 to 0.3 eV": 0.23, "0 to 1.5 eV": 0.18}, "shares_at_the_fermi_level_percent": {"Ni 3d": 57, "S 3p": 27, "Hf 5d": 6, "In 5p": 3, "In 5s": 2, "the rest": 4}, "states_at_the_fermi_level_per_eV_per_atom_of_its_element": {"Ni 3d": 0.64, "In 5s": 0.025, "In 5p": 0.032, "Hf 5d": 0.071, "S 3p": 0.1}}, "structure": {"cell": {"a": 7.225, "b": 7.25, "c": 9.769, "alpha": 90.01, "beta": 90.41, "gamma": 104.73}, "sites": [["Ni", "2i", 0.0871, 0.0089, 0.2521], ["Ni", "2i", 0.0865, 0.5322, 0.2504], ["In", "2i", 0.4595, 0.1061, 0.7782], ["In", "2i", 0.493, 0.3727, 0.2746], ["Hf", "2i", 0.0003, 0.7521, 0.4932], ["Hf", "2i", 0.0011, 0.2525, 0.9944], ["S", "2i", 0.095, 0.7756, 0.7504], ["S", "2i", 0.1227, 0.2818, 0.7511], ["S", "2i", 0.2477, 0.5623, 0.4513], ["S", "2i", 0.2483, 0.5648, 0.0516], ["S", "2i", 0.2491, 0.0606, 0.0505], ["S", "2i", 0.2501, 0.0634, 0.453]], "relaxed_in": "r²SCAN", "starting_structure": "a calculated one from the Alexandria database"}, "ground_state": {"method": "r²SCAN", "program": "our DFT code", "energy_above_hull_meV_per_atom": 105, "magnetic_order": "ferromagnetic", "kind_of_order_is_decided_in_this_method": false}, "notes_on_the_results": {"notes": ["Part of In 5p lies far down, among the s bands, which pull its lower mark down to −13.8 eV, and can pull its centre too, which comes out at −5.76 eV, so neither is given as a value.", "Part of Hf 5d lies far down, among the s bands, which pull its lower mark down to −11.9 eV, and can pull its centre too, which comes out at −4.43 eV, so neither is given as a value.", "Within 1.5 eV of the Fermi level the density of states, per eV and atom and averaged over about 0.1 eV, is highest (0.94) at −1.30 eV. It stays above half of that from −2.43 to −0.12 eV, which reaches beyond those 1.5 eV. Within 1.5 eV of the Fermi level it is lowest (0.067) at +0.45 eV.", "The remaining notes are on the crystal's structure and ground state.", "The crystal's relaxation began in space group Cmcm with 12 atoms in the primitive cell, and didn't keep that symmetry.", "The magnetic order is undecided, since the lowest states are too close to rank with confidence.", "The ground state's bands, in r²SCAN, touch or overlap only slightly, and that functional can close a real gap."]}, "run_times": {"this_property": ["Our DFT code, r²SCAN single point with density of states (48 atoms, 45 k-points, 360-point k-mesh for the density of states, spin-polarised): 18 min on 16 vCPUs (AMD EPYC)."]}}